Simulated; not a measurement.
{"formula": "Zr(HPO4)2·H2O", "space_group": "P2_1/c", "property": "band gap under pressure", "method": {"name": "r²SCAN+rVV10, from cells of slightly less and more volume with the shape and atoms relaxed, at 0 K", "program": "dft", "known_error": "In our tests of r²SCAN on nine mostly stiff crystals without moments, the gap's dE/d ln V was on average 1.0 eV from the measured one and its dE/dP 7 meV per GPa, though a soft crystal's error per GPa can be many times that."}, "notes": ["Its molecules, chains or layers are only weakly bound to one another, so the modulus, and any slope per GPa, is rough.", "The remaining notes are on the crystal's structure and ground state.", "The gap in r²SCAN+rVV10 is typically 20 to 30% too narrow, by our tests."], "caution": "Some of these results are doubtful; see the notes after them.", "values": {"gap_slope_with_pressure_meV_per_GPa": -0.3, "gap_slope_with_log_volume_eV": 0.01, "least_direct_gap_slope_with_log_volume_eV": -0.27, "hydrostatic_bulk_modulus_GPa": 23.8}, "structure": {"cell": {"a": 8.9, "b": 5.168, "c": 16.02, "beta": 111.43}, "sites": [["Zr", "4e", 0.24, 0.2455, 0.487], ["H", "4e", 0.1635, 0.0747, 0.2412], ["H", "4e", 0.2012, 0.6153, 0.2521], ["H", "4e", 0.3114, 0.7207, 0.831], ["H", "4e", 0.4251, 0.7374, 0.7307], ["P", "4e", -0.0044, 0.7452, 0.3827], ["P", "4e", 0.4718, 0.7393, 0.6067], ["O", "4e", 0.0504, 0.0251, 0.4017], ["O", "4e", 0.1025, 0.238, 0.2211], ["O", "4e", 0.1149, 0.1637, 0.0686], ["O", "4e", 0.1405, 0.5631, 0.406], ["O", "4e", 0.2642, 0.7258, 0.766], ["O", "4e", 0.3274, 0.5835, 0.0625], ["O", "4e", 0.3785, 0.1633, 0.4091], ["O", "4e", 0.4324, 0.038, 0.0723], ["O", "4e", 0.482, 0.2466, 0.7896]], "relaxed_in": "r²SCAN+rVV10", "starting_structure": "a calculated one from the Materials Project"}, "ground_state": {"method": "r²SCAN+rVV10", "program": "dft", "energy_above_hull_meV_per_atom": 0, "band_gap_eV": 5.56, "magnetic_order": "none"}, "notes_on_the_results": {"notes": ["With 2% less and more volume (steps of 0.02 in ln V), and the shape and atoms relaxed, the pressure changes by +0.51 and −0.44 GPa, which is a bulk modulus of 23.8 GPa. Each 1% of volume changes a by 0.30%, b by 0.30% and c by 0.35%, and the angles too.", "The r²SCAN+rVV10 gap changes by −3 meV when squeezed and by −3 meV when stretched, so dE/d ln V is 0.01 eV and dE/dP is −0.3 meV per GPa. The two sides differ, so that slope is rough.", "The least direct gap changes by +2 meV when squeezed and by −9 meV when stretched, so its dE/d ln V is −0.27 eV and its dE/dP is 11.5 meV per GPa. The two sides differ, so that slope is rough.", "A slope of under 1 eV in the volume is within the method's error, so even its sign is unsure.", "The remaining notes are on the crystal's structure and ground state.", "Learned potentials relaxed some other structures of this formula and put them higher, and DFT didn't calculate them, so one may still be lower."]}, "run_times": {"this_property": ["r²SCAN+rVV10 relaxation in a fixed cell, 9 runs (64 atoms, 60 k-points): from 25 s (2 steps) to 3.1 min (8 steps) on 16 vCPUs, summing to 13 min.", "r²SCAN+rVV10 single point with band energies, 3 runs (64 atoms, 18 k-points): from 28 s (bands at 32 k-points) to 41 s (bands at 43 k-points) on 16 vCPUs (Intel Xeon), summing to 1.8 min.", "Together these used 3.8 vCPU-hours."]}}